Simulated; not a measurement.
{"formula": "RhPt3Ga2", "space_group": "Pmc2_1", "property": "electric field gradients and quadrupole couplings", "method": {"name": "r²SCAN", "program": "dft", "known_error": "These runs use's own PAW data, which differ from the ground state's."}, "notes": ["The gradients are for atoms at rest. Vzz is the tensor's principal value of largest size. A coupling is the size of eQVzz/h, for the isotope's tabulated quadrupole moment Q (Stone, IAEA, INDC(NDS)-0833, 2021). A site's number counts its element's sites in the structure's order.", "Spin–orbit coupling is left out, which can move the gradients at and beside Pt. In our tests it moved some heavy elements' by next to nothing, and Bi's in Bi₂Se₃ by over half."], "caution": "Some of these results are doubtful; see the notes after them.", "structure": {"cell": {"a": 4.077, "b": 7.82, "c": 5.492}, "sites": [["Rh", "2a", 0, 0.037, 0], ["Pt", "2a", 0, 0.3186, 0.3719], ["Pt", "2b", 0.5, 0.1801, 0.6992], ["Pt", "2b", 0.5, 0.4617, 0.0737], ["Ga", "2a", 0, 0.3462, 0.8458], ["Ga", "2b", 0.5, 0.1417, 0.2327]], "relaxed_in": "r²SCAN", "starting_structure": "a calculated one from the Alexandria database"}, "values": {"sites": {"Rh": {"Vzz_1e21_V_per_m2": -2.87, "asymmetry": 0.59}, "Pt1": {"Vzz_1e21_V_per_m2": -5.45, "asymmetry": 0.8, "Vzz_axis": "along a"}, "Pt2": {"Vzz_1e21_V_per_m2": 8.25, "asymmetry": 0.51, "Vzz_axis": "at 74° to its shortest bond (to Ga)"}, "Pt3": {"Vzz_1e21_V_per_m2": -10.8, "asymmetry": 0.03, "Vzz_axis": "towards a neighbouring Pt"}, "Ga1": {"Vzz_1e21_V_per_m2": 5.1, "asymmetry": 0.05, "isotope": "69Ga", "quadrupole_coupling_size_MHz": 21.1, "highest_NQR_line_MHz": 10.5}, "Ga2": {"Vzz_1e21_V_per_m2": 6.04, "asymmetry": 0.04, "isotope": "69Ga", "quadrupole_coupling_size_MHz": 25.0, "highest_NQR_line_MHz": 12.5}}}, "ground_state": {"method": "r²SCAN", "program": "dft", "energy_above_hull_meV_per_atom": 0, "magnetic_order": "none"}, "notes_on_the_results": {"notes": ["By Löwdin's projections in the DFT code, Pt1's d orbitals hold 9.03 electrons, and dxy + dx²−y² − (dxz + dyz)/2 − dz² is −0.01, with z along the axis of Vzz; Pt2's d orbitals hold 9.01 electrons, and dxy + dx²−y² − (dxz + dyz)/2 − dz² is 0.00, with z along the axis of Vzz; Pt3's d orbitals hold 9.04 electrons, and dxy + dx²−y² − (dxz + dyz)/2 − dz² is +0.01, with z along the axis of Vzz. These counts move charge from anions to cations, so they compare only between sites with like neighbours, and to about 0.03 electron. A positive imbalance makes Vzz more positive, but uneven p orbitals, which aren't counted, often outweigh it.", "The gradient at Pt1, Pt2 and Pt3 is what is left of large parts that cancel.", "At Rh, Ga1 and Ga2, a coarser mesh of k-points may change the gradient by up to a quarter, or by 0.04 × 10²¹ V/m² where it is small.", "We haven't compared a gradient at Pt1, Pt2 and Pt3 with measurement, so the known error doesn't cover it."]}, "run_times": {"this_property": ["r²SCAN single point with electric field gradients (12 atoms, 1,056 k-points): 2.8 min on 4 vCPUs (Intel Xeon).", "r²SCAN single point with electric field gradients on a coarser k-mesh as a check (12 atoms, 504 k-points): 25 s on 4 vCPUs (AMD EPYC).", "r²SCAN single point (12 atoms, 504 k-points): 85 s on 4 vCPUs (AMD EPYC).", "Together these used 19 vCPU-minutes."]}}